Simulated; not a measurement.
{"formula": "Tl3CoCl6", "space_group": "Cmc2_1", "property": "relaxed structure and formation energy", "method": {"name": "r²SCAN+U+rVV10 (U = 2.3 eV on Co)", "program": "our DFT code", "known_error": "On oxides and halides with a U in our tests, it missed measured formation enthalpies by 0.03 eV per atom and volumes by 2% on average. Its competing phases and elements may have used any of our builds. Put on one zero, their energies agreed within 0.13 meV per atom in nine of ten, but about one magnetic run in fifty ended in another state."}, "notes": ["A learned potential took the relaxation's first steps, and DFT finished it. No distortion of lower symmetry was looked for, except any that an order of spins or orbitals brings, so the crystal may be unstable against one.", "The values with spin–orbit coupling rest on a further run, with no atom moved and the spins started along c. All the others leave it out. In our tests on six compounds, our DFT code and VASP differed by 0.01 eV per atom on average in the coupling's effect on the formation energy.", "The hull is built from a list of measured and predicted phases of these elements, in the same method. Most of those were relaxed by a learned potential and then loosely by DFT, which in a few left the potential's cell as it was.", "The energies of the metals with a U, and of O₂, F₂ and Cl₂, each have a shift that is fitted to measured formation enthalpies.", "The states at the Fermi level are averaged over about 0.1 eV.", "A label such as Tl1 counts that element's sites, in the structure's order.", "The formation energy is relative to hcp Tl, Co's fitted energy and Cl₂'s fitted energy.", "Our list of phases has no other structure of this formula, so none was compared.", "r²SCAN+U+rVV10 can choose the wrong magnetic order, or give one to a crystal that really has none."], "caution": "Some of these results are doubtful; see the notes after them.", "structure": {"cell": {"a": 10.933, "b": 14.77, "c": 7.303}, "sites": [["Tl", "4a", 0, 0.1223, 0], ["Tl", "8b", 0.1905, 0.3987, 0.0144], ["Co", "4a", 0, 0.3156, 0.5804], ["Cl", "4a", 0, 0.2987, 0.2743], ["Cl", "4a", 0, 0.4609, 0.6866], ["Cl", "8b", 0.1714, 0.254, 0.7043], ["Cl", "8b", 0.1634, 0.0032, 0.2604]], "relaxed_in": "r²SCAN+U+rVV10 (U = 2.3 eV on Co)", "before_relaxation": {"source": "a calculated one from the Alexandria database", "space_group": "Cmc2_1", "cell": {"a": 12.025, "b": 15.462, "c": 7.595}, "sites": [["Tl", "4a", 0, 0.1007, 0], ["Tl", "8b", 0.1969, 0.4053, 0.0299], ["Co", "4a", 0, 0.3088, 0.593], ["Cl", "4a", 0, 0.2966, 0.3079], ["Cl", "4a", 0, 0.4453, 0.6772], ["Cl", "8b", 0.1467, 0.2486, 0.7126], ["Cl", "8b", 0.1599, 0.0104, 0.2684]]}}, "values": {"formation_energy_eV_per_atom": -0.974, "energy_above_hull_meV_per_atom": 124, "band_gap_eV": 0.0, "states_at_fermi_level_per_eV_per_atom": 0.46, "unenhanced_sommerfeld_coefficient_mJ_per_K2_per_mol_of_atoms": 1.08, "density_g_per_cm3": 4.98, "volume_Å3_per_atom": 29.48, "magnetic_order": "ferromagnetic", "kind_of_order_is_decided_in_this_method": false, "net_moment_μB_per_formula_unit": 3.97, "formation_energy_with_spin_orbit_eV_per_atom": -0.923, "band_gap_with_spin_orbit_eV": 0.0, "dimensions_of_bonding": 3, "is_polar": true, "nearest_neighbours_Å": {"Co–Cl": 2.25, "Tl–Cl": 2.84}, "neighbours": {"Tl1": "7 Cl at 3.11 to 3.46 Å", "Tl2": "7 Cl at 2.84 to 3.30 Å", "Co": "4 Cl (1 at 2.25, 2 at 2.27 and 1 at 2.28 Å) [CoCl₄ tetrahedron, angles 104 to 116°]", "Cl1 and Cl3": "1 Co at 2.25 to 2.27 Å and 3 Tl at 3.05 to 3.46 Å", "Cl2": "1 Co at 2.28 Å and 4 Tl (2 at 3.20 and 2 at 3.30 Å)", "Cl4": "4 Tl at 2.84 to 3.15 Å"}, "shortest_distances_of_other_pairs_Å": {"Tl–Co": 3.99}, "lowest_mixture_of_other_formulas": [{"formula": "Tl2Cl3", "space_group": "Pnma", "share_of_atoms": 0.5, "formation_energy_eV_per_atom": -1.08, "structure_is_from": "the Materials Project"}, {"formula": "TlCoCl3", "space_group": "Pnma", "share_of_atoms": 0.5, "formation_energy_eV_per_atom": -1.117, "structure_is_by_analogy": true}], "energy_above_that_mixture_meV_per_atom": 124}, "notes_on_the_results": {"notes": ["Through its 7 Cl, Tl1 shares edges with 8 Tl and 1 Co, and corners with 2 Tl and 1 Co. Through its 7 Cl, Tl2 shares a face with 1 Tl, edges with 5 Tl and 1 Co, and corners with 5 Tl and 3 Co. Through its 4 Cl, Co shares edges with 3 Tl, and corners with 7 Tl.", "The crystal's strongest bonds, judged by their lengths, formed chains before its relaxation, and now form a three-dimensional network. A bond that joins them, Tl–Cl, has shortened from 3.47 to 3.12 Å.", "The magnetic order is undecided, since the lowest states are too close to rank with confidence.", "Occupations of the d shells' natural orbitals, out of 1 for each spin, with U = 2.3 eV on Co: Co, majority 1.00 × 4, 0.99 and minority 0.98, 0.96, 0.13, 0.12, 0.11.", "The electrons with a U may settle in several states, and this is the lowest that a search found in this cell.", "The crystal comes out as a metal with its U, which suits insulators: a U favours moments, and an order of charges or orbitals that would open a gap can be missed."]}, "run_times": {"relaxation_and_ground_state": ["The learned potential PET-OMat, first guess at the structure, which DFT may not use (20 atoms): 9 s on 4 vCPUs (Intel Xeon).", "Our DFT code, r²SCAN+U+rVV10 single point, 9 runs: from 16 s (20 atoms, 3×3×3 k-mesh, spin-polarised) to 82 s (40 atoms, 24 k-points, spin-polarised, light settings) on 16 vCPUs (Intel Xeon), summing to 5.3 min.", "Our DFT code, r²SCAN+U+rVV10 single point (20 atoms, 8 k-points, spin-polarised, light settings): 2.1 min on 4 vCPUs (Intel Xeon).", "Our DFT code, r²SCAN+U+rVV10 search for the lowest filling of the orbitals, 2 runs (20 atoms, spin-polarised, light settings): 97 s (6 k-points) and 16 min (4 k-points) on 4 vCPUs (Intel Xeon).", "Our DFT code, r²SCAN+U+rVV10 relaxation, 4 runs (spin-polarised): from 63 s (20 atoms, 32 k-points, 11 steps) to 11 min (40 atoms, 90 k-points, 12 steps) on 16 vCPUs (Intel Xeon), summing to 25 min.", "Our DFT code, r²SCAN+U+rVV10 single point, 9 runs (spin-polarised, light settings): from 86 s (20 atoms, 64 k-points) to 10 min (40 atoms, 32 k-points) on 16 vCPUs, summing to 35 min.", "Our DFT code, r²SCAN+U+rVV10 single point (20 atoms, 8 k-points, spin-polarised, light settings): 1.8 min on 4 vCPUs (Intel Xeon).", "Our DFT code, r²SCAN+U+rVV10 single point with band energies, 2 runs (20 atoms, 180 k-points, spin-polarised): 60 s (bands at 91 k-points) and 94 s (bands at 31 k-points) on 16 vCPUs.", "Our DFT code, r²SCAN+U+rVV10 single point with density of states (20 atoms, 36 k-points, 288-point k-mesh for the density of states, spin-polarised): 28 s on 16 vCPUs (AMD EPYC).", "Our DFT code, r²SCAN+U+rVV10+SOC single point with density of states (20 atoms, 36 k-points, 288-point k-mesh for the density of states): 2.7 min on 16 vCPUs (Intel Xeon).", "Together these used 20 vCPU-hours."]}}